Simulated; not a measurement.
{"formula": "CsPbCl3", "space_group": "Pm-3m", "property": "the elastic constants, and the bulk, shear and Young's moduli", "method": {"name": "small strains, starting from the crystal as relaxed in rev-vdW-DF2", "program": "VASP 6.6.1", "run_in": "rev-vdW-DF2", "as_run": ["VASP strained the relaxed crystal, in rev-vdW-DF2."], "in_general": "The cell is strained slightly along each independent direction, its atoms are relaxed, and the elastic constants are read from the stresses, in the ground state's own method and magnetic order. The moduli are Hill's means for a dense polycrystal at 0 K. They say how a perfect crystal gives at first, and nothing of when it yields or breaks. Our DFT code, VASP or ABINIT gives the forces and stresses, and our own scripts fit the constants to them. Outside our DFT code they also relax the atoms, and they correct VASP's stress for its cutoff."}, "notes": ["VASP strained the relaxed crystal, in rev-vdW-DF2."], "caution": "Some of these results are doubtful; see the notes after them.", "values": {"bulk_modulus_in_GPa": 25, "shear_modulus_in_GPa": 10, "Young's_modulus_in_GPa": 27}, "structure": {"cell": {"a": 5.656}, "sites": [["Cs", "1a", 0, 0, 0], ["Pb", "1b", 0.5, 0.5, 0.5], ["Cl", "3c", 0, 0.5, 0.5]], "relaxed_in": "rev-vdW-DF2", "starting_structure": "a calculated one from the Materials Project"}, "notes_on_the_results": {"notes": ["Elastic constants in GPa (atoms relaxed under strains of about 1%): C₁₁ = 58.0, C₁₂ = 7.8, C₄₄ = 5.1.", "A polycrystal, by Hill's mean: bulk modulus 24.5 GPa, shear modulus 10.3 GPa, Young's modulus 27.2 GPa, Poisson's ratio 0.32. The crystal is so anisotropic that the mean is only a rough guide, since Reuss's and Voigt's bounds put the shear modulus between 7.5 and 13.1 GPa."]}, "run_times": {"this_calculation": ["The learned potential PET-OMat, finite-difference Hessian to precondition DFT's relaxation, 2 runs (5 atoms): 1 s each on 4 vCPUs (AMD EPYC).", "VASP, rev-vdW-DF2 relaxation in a fixed cell for the elastic constants, 2 runs (5 atoms, 5×5×5 k-mesh, 1 step): 36 to 38 s each on 16 vCPUs.", "Together these used 20 vCPU-minutes."]}}